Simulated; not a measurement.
{"formula": "FeH2C8O8F12", "space_group": "P-1", "property": "band gap and magnetic moments under pressure", "method": {"name": "r²SCAN+U+rVV10 (U = 2.5 eV on Fe), from cells of slightly less and more volume with the shape and atoms relaxed, at 0 K", "program": "dft", "known_error": "In our tests of r²SCAN on nine mostly stiff crystals without moments, the gap's dE/d ln V was on average 1.0 eV from the measured one and its dE/dP 7 meV per GPa, though a soft crystal's error per GPa can be many times that, and those tests say nothing of a magnet's slopes."}, "notes": ["Its molecules, chains or layers are only weakly bound to one another, so the modulus, and any slope per GPa, is rough.", "The remaining notes are on the crystal's structure and ground state.", "In our tests on five chlorides and bromides, the gap in r²SCAN with a U was up to 1.5 eV too narrow. We have tested no fluoride, whose gap may be several eV too narrow.", "r²SCAN+U+rVV10 can choose the wrong magnetic order, or give one to a crystal that really has none."], "caution": "Some of these results are doubtful; see the notes after them.", "structure": {"cell": {"a": 8.094, "b": 9.44, "c": 10.58, "alpha": 113.6, "beta": 97.06, "gamma": 92.34}, "sites": [["Fe", "2i", 0.254, 0.107, 0.4929], ["H", "2i", 0.1693, 0.1153, 0.2196], ["H", "2i", 0.3177, 0.36, 0.7753], ["C", "2i", -0.0013, 0.5358, 0.7186], ["C", "2i", 0.0765, 0.9896, 0.6938], ["C", "2i", 0.1207, 0.4093, 0.6938], ["C", "2i", 0.1777, 0.0448, 0.842], ["C", "2i", 0.3429, 0.7358, 0.1479], ["C", "2i", 0.3721, 0.245, 0.2935], ["C", "2i", 0.4341, 0.8135, 0.3002], ["C", "2i", 0.4984, 0.3458, 0.2588], ["O", "2i", 0.0772, 0.0495, 0.3142], ["O", "2i", 0.1081, 0.3019, 0.5792], ["O", "2i", 0.1486, -0.0066, 0.5994], ["O", "2i", 0.2492, 0.1791, 0.1923], ["O", "2i", 0.2321, 0.4372, 0.8022], ["O", "2i", 0.3594, 0.9071, 0.3863], ["O", "2i", 0.3964, 0.233, 0.4047], ["O", "2i", 0.4216, 0.226, 0.6768], ["F", "2i", 0.0148, 0.3904, 0.1476], ["F", "2i", 0.0562, 0.6399, 0.673], ["F", "2i", 0.1265, 0.9613, 0.9089], ["F", "2i", 0.1524, 0.526, 0.3547], ["F", "2i", 0.1542, 0.1941, 0.9147], ["F", "2i", 0.2017, 0.6517, 0.1405], ["F", "2i", 0.3008, 0.8453, 0.1026], ["F", "2i", 0.3417, 0.0362, 0.8395], ["F", "2i", 0.4025, 0.5577, 0.6256], ["F", "2i", 0.4202, 0.4294, 0.198], ["F", "2i", 0.4385, 0.6432, 0.0624], ["F", "2i", 0.4064, 0.7457, 0.8289]], "relaxed_in": "r²SCAN+U+rVV10 (U = 2.5 eV on Fe)", "starting_structure": "a measured one from the Crystallography Open Database"}, "values": {"gap_slope_with_pressure_meV_per_GPa": -29.7, "gap_slope_with_log_volume_eV": 0.34, "least_direct_gap_slope_with_log_volume_eV": 0.41, "log_moment_slope_with_log_volume": 0.01, "hydrostatic_bulk_modulus_GPa": 11.4}, "ground_state": {"method": "r²SCAN+U+rVV10", "program": "dft", "energy_above_hull_meV_per_atom": 166, "band_gap_eV": 3.2, "magnetic_order": "ferromagnetic", "kind_of_order_is_decided_in_this_method": false}, "notes_on_the_results": {"notes": ["With 2% less and more volume (steps of 0.02 in ln V), and the shape and atoms relaxed, in the same magnetic order, the pressure changes by +0.25 and −0.21 GPa, which is a bulk modulus of 11.4 GPa. Each 1% of volume changes a by 0.54%, b by 0.24% and c by 0.22%, and the angles too.", "The r²SCAN+U+rVV10 gap changes by −7 meV when squeezed and by +7 meV when stretched, so dE/d ln V is 0.34 eV and dE/dP is −29.7 meV per GPa.", "The least direct gap changes by −10 meV when squeezed and by +7 meV when stretched, so its dE/d ln V is 0.41 eV and its dE/dP is −36.4 meV per GPa.", "The integral of the spin density's size, which is 0.13 μB per atom, changes by −0.01% when squeezed and by +0.01% when stretched, so d ln m/d ln V is 0.01. The net moment doesn't change.", "A slope of under 1 eV in the volume is within the method's error, so even its sign is unsure.", "The remaining notes are on the crystal's structure and ground state.", "The crystal's relaxation moved far from the starting structure.", "Its volume ends 12% smaller than in the measured structure from which it began. The calculation leaves out thermal and zero-point expansion.", "The magnetic order is undecided, since the lowest states are too close to rank with confidence."]}, "run_times": {"this_property": ["r²SCAN+U+rVV10 relaxation in a fixed cell, 11 runs (62 atoms, 60 k-points, spin-polarised): from 85 s (1 step) to 8.7 min (8 steps) on 16 vCPUs (Intel Xeon), summing to 56 min.", "r²SCAN+U+rVV10 single point with band energies, 3 runs (62 atoms, 60 k-points, spin-polarised): from 99 s to 2.5 min (both of those: bands at 56 k-points) on 16 vCPUs (Intel Xeon), summing to 6.0 min.", "Together these used 17 vCPU-hours."]}}